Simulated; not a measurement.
{"formula": "LaPd2SbP", "space_group": "P4/nmm", "property": "surface energy and work function", "of": {"face": "(1 0 1)", "termination": "La, with PdP at 0.94 Å beneath it as cut"}, "method": {"name": "r²SCAN on a slab", "program": "dft", "known_error": "In our r²SCAN tests, work functions were 0.2 eV too low on average and up to 0.7 (37 faces of 16 crystals), and five elements' mean surface energies within 21% of measurement; compounds' are untested."}, "notes": ["The surface stress is rough: in our test on one face of a metal, it went from 0.8 to 1.9 N/m with the mesh and the thickness.", "The cut parts a slightly buckled plane of atoms, and a face that ends in the whole plane can have very different values.", "The cut breaks 20.1 La–Pd (3.47 to 3.55 Å), 8.0 La–Sb (3.46 Å), 4.0 La–P (3.22 Å), 4.0 Pd–P (2.45 Å), 4.0 Pd–Pd (3.19 Å) and 4.0 Pd–Sb (2.66 Å) bonds per nm², for the two new faces together.", "The slab is bare and stoichiometric. A learned potential (PET-OMat) chose its cut and starting positions, from which r²SCAN relaxed it. A reconstruction may have been missed, and no other thickness was tried.", "The values leave out spin–orbit coupling."], "values": {"surface_energy_J_per_m2": 0.95, "work_function_eV": 3.33, "tensile_surface_stress_averaged_over_directions_N_per_m": 0.5, "outer_atoms_move_out_from_slab_middle_A": {"La": -0.32}}, "structure": {"origin_choice": 2, "cell": {"a": 4.516, "c": 10.067}, "sites": [["La", "2c", 0.25, 0.25, 0.2718], ["Pd", "2a", 0.75, 0.25, 0], ["Pd", "2c", 0.25, 0.25, 0.5942], ["Sb", "2c", 0.25, 0.25, 0.8596], ["P", "2b", 0.75, 0.25, 0.5]], "relaxed_in": "r²SCAN", "starting_structure": "a calculated one from the Open Quantum Materials Database", "slab": {"atoms": 30, "thickness_A": 12.4, "surface_cell": {"a": 4.52, "b": 11.03, "gamma": 90.0}}}, "ground_state": {"method": "r²SCAN", "program": "dft", "energy_above_hull_meV_per_atom": 5, "magnetic_order": "none"}, "run_times": {"this_property": ["The learned potential PET-OMat, first guess at the structure, which DFT may not use (10 atoms): 12 s on 4 vCPUs (Intel Xeon).", "The learned potential PET-OMat, screening and relaxations of candidate slabs, 4 runs (at most 112 atoms): from 48 s (1 face) to 6.8 min (13 faces) on 16 vCPUs (AMD EPYC), summing to 9.6 min.", "r²SCAN relaxation in a fixed cell, 6 runs (cell with vacuum): from 73 s (30 atoms, 32 k-points, 6 steps) to 2.8 min (40 atoms, 32 k-points, 5 steps) on 16 vCPUs (Intel Xeon), summing to 12 min.", "r²SCAN single point, 10 runs: from 13 s (20 atoms, 567 k-points) to 1.7 min (40 atoms, 81 k-points, cell with vacuum) on 16 vCPUs, summing to 8.3 min.", "Together these used 7.9 vCPU-hours.", "These runs were for 6 cuts of its faces together."]}}